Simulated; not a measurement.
{"formula": "MgO", "space_group": "Fm-3m", "property": "the optical frequencies, with the atoms that move in each", "method": {"name": "lattice dynamics at Γ, starting from the crystal as relaxed in revPBE+D3", "program": "our DFT code", "run_in": "revPBE+D3", "as_run": ["Our DFT code calculated the vibrations at Γ by perturbation theory in revPBE+D3, for the relaxed crystal."], "in_general": "The harmonic frequencies at the zone centre of the primitive cell are calculated in the ground state's own method and magnetic order, for a metal or an insulator. They leave out the longitudinal shift, anharmonicity and the rest of the zone, so they can't show that a crystal is stable. Against 15 or more crystals' measurements, r²SCAN's and HSE06's highest frequency was typically 2 or 3% off, more if soft. Our DFT code gives the force constants, or VASP the forces on displaced atoms, from which our own scripts take them. The scripts impose the crystal's symmetry and the acoustic sum rule, and find the modes."}, "notes": ["Our DFT code calculated the vibrations at Γ by perturbation theory in revPBE+D3, for the relaxed crystal."], "values": {"lowest_optical_vibration_at_Γ_in_cm⁻¹": 409, "highest_vibration_at_Γ_without_the_longitudinal_shift_in_cm⁻¹": 409}, "structure": {"cell": {"a": 4.197}, "sites": [["Mg", "4a", 0, 0, 0], ["O", "4b", 0.5, 0.5, 0.5]], "relaxed_in": "revPBE+D3", "starting_structure": "a measured one from the Crystallography Open Database"}, "notes_on_the_results": {"notes": ["Optical vibrations at Γ in cm⁻¹: 409 (×3). Its kinetic energy is 60% O and 40% Mg. In a polar crystal these are the transverse frequencies.", "Each element's frequency in cm⁻¹, if one of its atoms moved in every primitive cell, all in step, with the other atoms held, as a root mean square over sites and directions: Mg 258 and O 317. That leaves out the forces between an atom and its own copies, the nearest 3.0 Å away, so an atom that moved alone could be far faster. The root mean square of all the frequencies at Γ, with the three acoustic ones as zero, is 289 cm⁻¹."]}, "run_times": {"this_calculation": ["Our DFT code, revPBE+D3 DFPT Γ-point phonons with their ground state (2 atoms, 8×8×8 k-mesh): 1 s on 4 vCPUs (Intel Xeon)."]}}